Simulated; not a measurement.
{"formula": "YMgZnAl", "space_group": "F-43m", "property": "optical response and colour of a metal", "method": {"name": "r²SCAN", "program": "dft", "known_error": "In our tests on 21 metals, its reflectance near 633 nm missed the measured one by 4 percentage points in the median, but by 19 to 28 in copper, TiN and AuAl₂, and in an earlier test by 38 in VN."}, "notes": ["The spectrum is that of independent particles, without local fields or spin–orbit coupling. The free electrons' damping isn't calculated, but taken as 0.1 eV. The transitions between bands are smeared by 0.1 eV, and their lifetimes, which would smooth peaks and dips, are left out.", "A reflectance is a flat surface's at normal incidence, and the colour is that of its mirror reflection in daylight. They and ε are means over polarisations. The film is free-standing and has that mean ε, and the sunlight is AM1.5G. The sphere is far smaller than the wavelength, and a value for a range is a mean over photon energy. The dip is the lowest clear local minimum from 390 to 750 nm, and its place is only rough.", "The lowest plasmon is taken as the first energy at which ε₁ rises through zero with an ε₂ under 2, or under 5 if that zero is sharp. The strongest peak of energy loss can lie far higher. Over 8 eV ε₁ often grazes zero, so the plasmon can be many eV wide, and another zero could have counted. Its energy hasn't been tested against measurement."], "structure": {"cell": {"a": 6.881}, "sites": [["Y", "4a", 0, 0, 0], ["Mg", "4b", 0.5, 0.5, 0.5], ["Zn", "4c", 0.25, 0.25, 0.25], ["Al", "4d", 0.75, 0.75, 0.75]], "relaxed_in": "r²SCAN", "starting_structure": "a calculated one from the Alexandria database"}, "values": {"unscreened_plasma_energy_of_free_electrons_eV": 4.25, "lowest_plasmon_eV": 13.16, "interband_onset_eV": null, "reflectance_percent": {"450 nm": 65, "550 nm": 54, "633 nm": 43, "650 nm": 42}, "permittivity_at_633_nm": {"ε1": 8.5, "ε2": 15}, "dip_in_reflectance": {"wavelength_nm": 670, "reflectance_percent": 42}, "interband_ε2": {"0.5 eV": 98, "0.75 eV": 77, "1 eV": 47, "1.25 eV": 20, "1.5 eV": 12, "2 eV": 15, "3 eV": 19, "5 eV": 4.7}, "colour_CIELAB": {"L*": 78, "a*": -5, "b*": -11, "C*": 12}, "sunlight_absorbed_by_an_opaque_piece_percent": 38, "daylight_through_a_10_nm_film_percent": 18, "absorption_of_a_small_sphere_in_water_um2_per_um3": {"400 to 700 nm": 9.9, "700 to 1350 nm": 7.1}, "mean_interband_ε2_from_800_to_2500_nm": 48}, "ground_state": {"method": "r²SCAN", "program": "dft", "energy_above_hull_meV_per_atom": 108, "magnetic_order": "none"}, "notes_on_the_results": {"notes": ["The mean ε₁ first rises through zero at 0.41 eV, but with an ε₂ of 96 that is too damped to count as a plasmon. The lowest zero that is sharp, or has little loss, is the plasmon at 13.16 eV.", "Up to 8 eV, the mean ε₂ of the transitions between bands has local peaks of 100 at 0.6 eV and 32 at 2.5 eV. It is already over 1 at 0.3 eV, the lowest energy that is looked at, so no onset is given. A clear window, in which it stays under 1 just above the plasmon, is looked for only where the plasmon lies under 5 eV.", "Between 0.5 and 5 eV, a small sphere of it in water absorbs with its most prominent peak at 1.63 eV, where its cross-section for each volume is 14 μm² per μm³ and ε is −1.9 + 12i. By 5 eV that cross-section has risen further, to 96. The sphere's plasmon needs ε₁ near −3.5 and a small ε₂."]}, "run_times": {"this_property": ["r²SCAN single point with independent-particle optics (4 atoms, 9×9×9 k-mesh, 48 bands, k·p interpolation between the k-points): 20 s on 4 vCPUs (AMD EPYC)."]}}